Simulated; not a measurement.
{"formula": "GaSeCl", "space_group": "Pnnm", "property": "effective masses", "method": {"name": "r²SCAN+rVV10 without spin–orbit coupling or phonons, as the bare bands' conductivity masses, averaged over each edge's carriers at 300 K", "program": "The DFT code and BoltzTraP2 26.3.1", "known_error": "In our tests against HSE06 with spin–orbit coupling, r²SCAN's mean masses were 8% off for the electrons of 12 semiconductors and 13% off for the holes of nine, which were mostly too light."}, "notes": ["The layers lie in the ac plane.", "A carrier's mass is the harmonic mean over directions.", "The distance to the next band is the least at one k-point, among the states within 0.1 eV of the edge.", "The remaining notes are on the crystal's structure and ground state.", "The gap in r²SCAN+rVV10 is typically 20 to 30% too narrow, by our tests."], "values": {"electron_mass_mₑ": 0.32, "electron_masses_by_direction_mₑ": {"along c": 0.2, "along a": 0.4, "along b": 0.54}, "electron_mass_within_layers_mₑ": 0.27, "electron_density_of_states_mass_mₑ": 0.34, "effective_density_of_conduction_states_at_300_K_per_cm3": 4.9e+18, "conduction_bottom_at": "Γ", "distance_to_the_next_conduction_band_eV": 0.37, "hole_mass_mₑ": 2.3, "hole_masses_by_direction_mₑ": {"along b": 1.3, "along c": 3.5, "along a": 3.7}, "hole_mass_within_layers_mₑ": 3.6, "hole_density_of_states_mass_mₑ": 4.6, "effective_density_of_valence_states_at_300_K_per_cm3": 2.5e+20, "valence_top_at": "Γ", "distance_to_the_next_valence_band_eV": 0.0}, "structure": {"cell": {"a": 5.571, "b": 14.268, "c": 3.777}, "sites": [["Ga", "4g", 0.0225, 0.1884, 0], ["Se", "4g", 0.2519, 0.3334, 0], ["Cl", "4g", 0.266, 0.0709, 0]], "relaxed_in": "r²SCAN+rVV10", "starting_structure": "a calculated one from the Materials Project"}, "ground_state": {"method": "r²SCAN+rVV10", "program": "dft", "energy_above_hull_meV_per_atom": 0, "magnetic_order": "none"}, "run_times": {"this_property": ["r²SCAN+rVV10 single point with band energies, 6 runs (12 atoms, 32 k-points): from 5 s (bands at 138 k-points) to 34 s (bands at 320 k-points) on 16 vCPUs, summing to 1.7 min.", "r²SCAN+rVV10 single point with band energies (12 atoms, 32 k-points, bands at 1 k-point): 17 s on 4 vCPUs (Intel Xeon).", "BoltzTraP2, band interpolation and Boltzmann transport (12 atoms, 9 bands, 613 irreducible k-points): 29 s on 4 vCPUs (AMD EPYC).", "Together these used 30 vCPU-minutes."]}}